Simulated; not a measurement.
{"formula": "TbPdSb2", "space_group": "P4/nmm", "property": "orbital make-up of the electronic states", "method": {"name": "r²SCAN, with Löwdin's projections of the states", "program": "our DFT code", "known_error": "In our tests on 61 crystals, our DFT code and VASP agreed within 0.05 eV on a centre and 1 point on a share nine times in ten, but another choice of orbitals often changes a share by 10 to 60% of itself, and typically moves a centre by 0.1 eV, or by 0.3 for an early metal's d and 0.7 for a metal's p."}, "notes": ["Our DFT code projects the states on free atoms' orbitals, made orthogonal by Löwdin's method, and our own script averages over energy, so counts and shares are approximate.", "A shell's centre is the mean energy of the middle 80% of its filled states, over all its element's atoms, and its marks are the means around their 10% and 90% points. Its count includes its share of the bonds, so a formally empty shell has one too.", "Energies are from the Fermi level, and states are counted down to −12 eV, or −17 for Tb 5d, Sb 5s and Sb 5p. A shell may have gaps between its marks, so its centre is a mean and needn't be a level. Weight in a distant band can pull a mark far out, and the centre too.", "Densities of states are of both spins, and are converged to about 5%, except beside narrow peaks and in dips. Those at the Fermi level are averaged over about 0.1 eV, so beside a steep edge they take in its tail.", "The rest of the states lies in shells that aren't named, such as most elements' outer s, or in no orbital, as between the atoms. Most metals' empty p shells aren't projected on, so their neighbours' counts and shares take in part of that weight.", "The d shell of Tb is wide enough to take in part of the neighbours' states, so its weight in the filled states and at the Fermi level can be too high.", "These states are calculated without spin–orbit coupling, which would split Sb 5p.", "The remaining notes are on the crystal's structure and ground state.", "Tb is calculated as trivalent, with its 4f electrons held in the core, so their moment and levels are left out. Its PAW file is pslibrary's, regenerated with an added f projector that was set by agreement with VASP.", "The ground state's values with spin–orbit coupling are our DFT code's without it, plus the changes that VASP finds in r²SCAN, since our DFT code can't add it with our PAW files that hold 4f electrons in the core."], "values": {"filled_shells": {"Tb 5d": {"electrons_per_atom": 2.2, "centre_eV": -2.73, "lower_mark_eV": null, "upper_mark_eV": -0.4}, "Pd 4d": {"electrons_per_atom": 9.4, "centre_eV": -3.31, "lower_mark_eV": -4.8, "upper_mark_eV": -1.4}, "Sb 5s": {"electrons_per_atom": 1.6, "centre_eV": -9.59, "lower_mark_eV": -11.1, "upper_mark_eV": -4.5}, "Sb 5p": {"electrons_per_atom": 3.4, "centre_eV": -3.17, "lower_mark_eV": -5.8, "upper_mark_eV": -0.8}}, "states_at_the_fermi_level_per_eV_per_atom": 0.55, "mean_states_per_eV_per_atom_in_ranges_from_the_fermi_level": {"−1.5 to 0 eV": 0.55, "−0.3 to 0 eV": 0.6, "0 to 0.3 eV": 0.53, "0 to 1.5 eV": 0.31}, "shares_at_the_fermi_level_percent": {"Sb 5p": 46, "Tb 5d": 26, "Pd 4d": 20, "Sb 5s": 3, "the rest": 5}, "states_at_the_fermi_level_per_eV_per_atom_of_its_element": {"Tb 5d": 0.58, "Pd 4d": 0.43, "Sb 5s": 0.033, "Sb 5p": 0.51}}, "structure": {"origin_choice": 2, "cell": {"a": 4.423, "c": 9.61}, "sites": [["Tb", "2c", 0.25, 0.25, 0.2481], ["Pd", "2a", 0.75, 0.25, 0], ["Sb", "2b", 0.75, 0.25, 0.5], ["Sb", "2c", 0.25, 0.25, 0.8401]], "relaxed_in": "r²SCAN", "starting_structure": "a calculated one from the Materials Project"}, "ground_state": {"method": "r²SCAN", "program": "our DFT code", "energy_above_hull_meV_per_atom": 65, "magnetic_order_without_4f_moments": "none"}, "notes_on_the_results": {"notes": ["Part of Tb 5d lies far down, among the s bands, which pull its lower mark down to −8.2 eV, so that isn't given as a value.", "Within 1.5 eV of the Fermi level the density of states, per eV and atom and averaged over about 0.1 eV, is highest (0.82) at −0.95 eV. Within 1.5 eV of the Fermi level it is lowest (0.18) at +1.15 eV."]}, "run_times": {"this_property": ["Our DFT code, r²SCAN single point with density of states (8 atoms, 256 k-points, 1,575-point k-mesh for the density of states): 10 s on 16 vCPUs (AMD EPYC)."]}}